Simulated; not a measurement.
{"step": "Zn(C2H5)2* + MoI4* → Zn(C2H5)2I* + MoI3*", "face": "Mo(110)", "about": "Part of a network of reactions for the thermal atomic layer deposition of Mo on itself. The slab was cut from the crystal at rev-vdW-DF2's lattice (a = 3.149 Å), and is 6.7 Å thick, with its lowest 50% of atoms held. In rev-vdW-DF2's tests of this slab with Cl, CO and an adatom, a finer k-mesh than the energies' moved an energy of adsorption by up to 0.03 eV (1.5%), a wider cell (where the site was the same) by 0.02 eV (0.8%), and more held layers by 0.02 eV (0.9%), where the percentages are of those energies' mean size. ", "method": "Plane-wave PAW DFT in our DFT code. rev-vdW-DF2 made the structures and vibrations, from starts that learned potentials proposed, and r²SCAN+rVV10, optB88-vdW and RPBE are single points on those structures. optB88-vdW is close kin to rev-vdW-DF2, so their agreement shows little, and RPBE has no dispersion, so it binds large fragments too weakly. A star marks what is adsorbed. Each fragment is alone in its cell on a clean face, where a film that grows is crowded and rough. Energies are electronic, with no zero-point energy unless they say so. The slab is Mo64, with its lowest 32 atoms held, in a cell of 1.12 nm² by 25 Å, with a dipole correction. Its k-mesh is 2×2 shifted for structures and 3×3 for energies, which are extrapolated from a Gaussian smearing of 0.2 eV. Each energy had a search for lower electronic states. rev-vdW-DF2's also tested for a magnet, and the other methods have spin only where it found one. Reactants and products are each at their lowest found, and apart, from runs that aren't among those timed here. For a metal complex that any cycle doses, a whole silane, H2, O2, O3 and N2O, that is only among the forms in which it lands from the gas.", "search": "The learned potential PET-MAD began 36 scans and 80 guesses with the bonds half made, and refined the lowest.", "known_errors": ["Against 9 binding energies of H, O and small molecules on Ru, Rh and Ir, derived from measurements, the mean absolute error was 0.33 eV (29% of the mean size) in rev-vdW-DF2, 0.49 (43%) in r²SCAN+rVV10, 0.33 (29%) in optB88-vdW and 0.29 (25%) in RPBE. In rev-vdW-DF2, all of them were too strong. RPBE's error is mostly that of NH₃ and two alkanes, which it binds too weakly or not at all. In rev-vdW-DF2, 7 differences between them of over 0.2 eV (0.61 on average) were 25% off, and 100% had the right sign. So rev-vdW-DF2 missed our pass mark (0.2 eV and 25%, with differences under 50% off and 85% right in sign). Trends between faces are barely tested. No measured case had a halogen, a precursor or a large ligand, or was on Mo or a compound.", "In all 26 whole reactions that were checked against tabulated enthalpies (of metal halides, carbonyls and RuO₄), all four methods put the way from the gaseous precursor to the film too far uphill, by a mean 1.6 to 1.9 eV a molecule (47% to 57% of the mean size). Their spread doesn't show this error, and how it's shared among the steps is unknown.", "A random 162 steps were searched again on PET-MAD alone, about three times as hard and from another seed. In rev-vdW-DF2 its top was over 0.1 eV lower (about 14% of a typical barrier) in 24, and that much higher in 11. Only 10 of the lower ones were converged saddles that lead to the products, and those were at most 0.5 eV lower.", "As a test of the program alone, VASP made r²SCAN+rVV10 single points on the same structures for 1099 steps of smaller fragments without spin. Its barriers differed from our DFT code's by a mean 0.004 eV (0.6% of their mean size), and by at most 0.03."], "outcome": "Its barrier is unknown, which doesn't show that the step is slow. The search with the potential found no path from these reactants to these products.", "notes": ["MoI4* has no energy, as it relaxed to MoI2* + 2 I*.", "Zn(C2H5)2I* has no energy, as it relaxed to Zn(C2H5)* + C2H5* + I*."], "doubts": ["Some of these results are doubtful; see the notes after them."], "notes_on_the_results": {"doubts": ["MoI3* is 0.79 eV higher in rev-vdW-DF2 in the lowest pose found with no bond past the usual limit."]}, "run_times": ["a search for a fragment's poses with the learned potential PET-MAD (115 atoms): 2,025 s on 16 vCPUs (Intel Xeon).", "a search for a step's saddles with the learned potential PET-MAD (120 atoms): 2,548 s on 16 vCPUs (Intel Xeon)."]}